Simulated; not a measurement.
{"formula": "AsTeSe", "space_group": "C2/m", "property": "relaxed structure and formation energy", "method": {"name": "r²SCAN+rVV10", "program": "dft", "known_error": "On layered crystals in our tests, it missed measured formation enthalpies by 0.08 eV per atom and volumes by 1.9% on average. Its competing phases and elements may have used one too. Put on one zero, their energies agreed within 0.13 meV per atom in nine of ten, but about one magnetic run in fifty ended in another state."}, "notes": ["A learned potential took the relaxation's first steps, and DFT finished it. No distortion of lower symmetry was looked for, except any that an order of spins or orbitals brings, so the crystal may be unstable against one.", "The values with spin–orbit coupling rest on a further run, with no atom moved. All the others leave it out.", "The hull is built from a list of measured and predicted phases of these elements, in the same method. Most of those were relaxed by a learned potential and then loosely by DFT, which in a few left the potential's cell as it was.", "The formation energy is relative to grey As, trigonal Te and trigonal Se.", "Our list of phases has no other structure of this formula, so none was compared.", "Its two gaps alone don't show whether spin–orbit coupling has inverted the bands.", "With spin–orbit coupling a gap in r²SCAN+rVV10 is usually too narrow, unless the bands are inverted, so it needn't be nearer the real one than the gap without."], "caution": "Some of these results are doubtful; see the notes after them.", "values": {"formation_energy_eV_per_atom": -0.04, "energy_above_hull_meV_per_atom": 38, "cohesive_energy_eV_per_atom": 2.8, "band_gap_eV": 0.33, "gap_is_direct": true, "least_direct_gap_eV": 0.33, "density_g_per_cm3": 5.52, "volume_Å3_per_atom": 28.24, "magnetic_order": "none", "formation_energy_with_spin_orbit_eV_per_atom": -0.038, "band_gap_with_spin_orbit_eV": 0.15, "least_direct_gap_with_spin_orbit_eV": 0.15, "dimensions_of_bonding": 2, "is_polar": false, "nearest_neighbours_Å": {"As–Se": 2.37, "Te–Te": 2.76}, "neighbours": {"As": "3 Se (1 at 2.37 and 2 at 2.81 Å) and 2 Te at 2.87 Å", "Te": "1 Te at 2.76 Å and 2 As at 2.87 Å", "Se": "3 As (1 at 2.37 and 2 at 2.81 Å)"}, "lowest_mixture_of_other_formulas": [{"formula": "As2Se3", "space_group": "P2_1/c", "share_of_atoms": 0.556, "formation_energy_eV_per_atom": -0.137, "structure_is_from": "the Materials Project"}, {"formula": "As2Te3", "space_group": "C2/m", "share_of_atoms": 0.278, "formation_energy_eV_per_atom": -0.007, "structure_is_from": "the Materials Project"}, {"formula": "Te", "share_of_atoms": 0.167}], "energy_above_that_mixture_meV_per_atom": 38}, "structure": {"cell": {"a": 11.079, "b": 3.993, "c": 7.98, "beta": 106.28}, "sites": [["As", "4i", 0.1272, 0, 0.3415], ["Te", "4i", 0.373, 0, 0.9167], ["Se", "4i", 0.3496, 0, 0.4028]], "relaxed_in": "r²SCAN+rVV10", "before_relaxation": {"source": "a calculated one from the Alexandria database", "space_group": "C2/m", "cell": {"a": 12.015, "b": 4.043, "c": 8.476, "beta": 112.42}, "sites": [["As", "4i", 0.1327, 0, 0.3348], ["Te", "4i", 0.3752, 0, 0.9146], ["Se", "4i", 0.3473, 0, 0.4232]]}}, "notes_on_the_results": {"notes": ["With a gap as narrow as this crystal's, r²SCAN+rVV10 can put the wrong valley lowest, as it does in Ge.", "Through its 3 Se, As shares edges with 2 As, and corners with 2 As (As–Se–As 90°). That count leaves out Te.", "The strongest bonds, judged by their lengths, form layers, and the shortest contact between those is Se–Se at 3.26 Å.", "No moments survive from a start with parallel spins.", "The band gap is direct, at the zone-boundary point k = (1, 0, −0.5). Here k is in the reciprocal axes of the conventional cell.", "In r²SCAN+rVV10, a gap as narrow as this crystal's is often half the real one, or less."]}, "run_times": {"relaxation_and_ground_state": ["The learned potential PET-MAD, first guess at the structure, which DFT may not use (6 atoms): 10 s on 4 vCPUs (AMD EPYC).", "r²SCAN+rVV10 single point, 2 runs (6 atoms): 6 s (100 k-points) and 12 s (60 k-points, spin-polarised) on 4 vCPUs.", "r²SCAN+rVV10 relaxation, 3 runs (6 atoms): from 24 s (108 k-points, 10 steps) to 40 s (120 k-points, 9 steps) on 4 vCPUs (Intel Xeon), summing to 1.7 min.", "r²SCAN+rVV10 single point with band energies (6 atoms, 144 k-points, bands at 231 k-points): 9 s on 16 vCPUs (Intel Xeon 6975P-C).", "r²SCAN+rVV10 single point with band energies, 2 runs (6 atoms, 144 k-points): 11 s (bands at 33 k-points) and 16 s (bands at 20 k-points) on 4 vCPUs.", "r²SCAN+rVV10+SOC single point with band energies (6 atoms, 100 k-points, bands at 11 k-points): 18 s on 4 vCPUs (AMD EPYC).", "r²SCAN+rVV10+SOC single point with band energies (6 atoms, 100 k-points, with a search for the band edges over many further k-points): 8 s on 16 vCPUs (AMD EPYC).", "Together these used 16 vCPU-minutes."]}}